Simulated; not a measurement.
{"formula": "ZrCoPt2", "space_group": "I4/mmm", "property": "magnetic ground state among collinear orders", "method": {"name": "r²SCAN", "program": "dft", "known_error": "On metals of V to Ni other than oxides and halides in our tests, it told rightly whether a magnet has a net moment or is an antiferromagnet in 82 of 96, made strong magnets' net moments 14% too large on average, and gave moments to 13 of 22 that have no magnetic order. Its competing phases and elements may have used any of our builds. Put on one zero, their energies agreed within 0.13 meV per atom in nine of ten, but about one magnetic run in fifty ended in another state."}, "notes": ["The moments are spins alone, and a site's is that within a sphere whose radius is about 0.4 of its atom's shortest bond.", "The values with spin–orbit coupling rest on a further run, with no atom moved and the spins started along c. All the others leave it out.", "Moments that are too large can reverse the polarisation's sign, as they do in iron.", "r²SCAN puts the magnetic metals Cr, Fe and Co too low in energy beside many of their compounds, so one that has been made can seem unstable, most of all where that element is among its competing phases.", "In our tests r²SCAN made most magnetic metals' net moments too large, a few by over half. A weak moment can be several times too large, and even a large one may not be real."], "caution": "Some of these results are doubtful; see the notes after them.", "values": {"magnetic_order": "ferromagnetic", "kind_of_order_is_decided_in_this_method": true, "net_moment_μB_per_formula_unit": 1.74, "magnetisation_T": 0.33, "site_moments_μB": {"Zr": -0.14, "Co": 1.9, "Pt": 0.12}, "spin_polarisation_at_fermi_level_percent": -10, "with_spin_orbit": {"sizes_of_spin_moments_μB": {"Co": 1.9}, "net_spin_moment_μB_per_formula_unit": 1.74}, "without_it_on_the_same_k_points": {"sizes_of_spin_moments_μB": {"Co": 1.9}, "net_spin_moment_μB_per_formula_unit": 1.73}, "list_of_orders": [{"order": "parallel spins", "energy_meV_per_magnetic_atom": 0}, {"order": "spins opposed in 1/4 of the Co–Co pairs at 3.95 Å and 1/4 at 4.87 Å", "energy_meV_per_magnetic_atom": 50}, {"order": "spins opposed in all of the Co–Co pairs at 3.95 Å and half at 4.87 Å", "energy_meV_per_magnetic_atom": 77}, {"order": "spins opposed in half of the Co–Co pairs at 3.95 Å and half at 4.87 Å", "energy_meV_per_magnetic_atom": 88}]}, "structure": {"cell": {"a": 3.949, "c": 7.978}, "sites": [["Zr", "2a", 0, 0, 0], ["Co", "2b", 0, 0, 0.5], ["Pt", "4d", 0, 0.5, 0.25]], "relaxed_in": "r²SCAN", "starting_structure": "a calculated one from the Alexandria database"}, "ground_state": {"method": "r²SCAN", "program": "dft", "energy_above_hull_meV_per_atom": 66}, "notes_on_the_results": {"notes": ["By their coarse meshes of k-points, the list's energies can be several meV off.", "The polarisation is averaged over about 0.1 eV, and is negative since it favours the minority spin.", "This is the lowest state found from six collinear starts. The list's distances and energies, per Co, are from rougher runs with fewer k-points, on the structure relaxed from parallel spins. With the two compared states relaxed and with the full k-points, the best other state of short period (spins opposed in half of the pairs at 3.95 Å and half at 4.87 Å) lies 38 meV per Co higher. An order that turns over less often, as with two layers up and two down, or unevenly, as with one spin in four, lies closer to parallel spins, at +21 meV per Co with the full k-points, but isn't counted as the best other state. The list leaves out further states, from +95 up.", "The best other state, which lay at +88 meV per Co in the rougher runs, has relaxed into a structure that differs from the ground state's by a strain of up to 3.7% and shifts of up to 0.06 Å. A start with parallel spins that is relaxed from there reaches no clearly lower form."]}}